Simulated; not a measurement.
{"formula": "RbPaF6", "space_group": "Cmme", "property": "Bader charges", "method": {"name": "r²SCAN+rVV10, with Bader's analysis of the density", "program": "our DFT code", "known_error": "In our tests on over 100 crystals, our DFT code's and VASP's mean charges of an element differed by 0.01 e in the median, and by about 0.3 e at most, in perchlorates, where our DFT code's match a calculation with all the electrons."}, "notes": ["A Bader charge is not an oxidation state: in a salt it's usually smaller, and in an alloy it also counts how the atoms share the space.", "Our own script averages the atoms' charges, and gives any maximum of the density on a bond between two like atoms of a non-metal or metalloid to those atoms.", "The values leave out spin–orbit coupling.", "The remaining notes are on the crystal's structure and ground state.", "Few compounds of Pa have been made, so a missing competing phase is likelier than usual.", "Where empty 5f levels set the gap, that in r²SCAN+rVV10 can be far narrower than a hybrid functional's, and we haven't tested it against measurement.", "With spin–orbit coupling a gap in r²SCAN+rVV10 is usually too narrow, so it needn't be nearer the real one than the gap without."], "values": {"mean_charges_e": {"Rb": 0.93, "Pa": 3.26, "F": -0.7}, "mean_basin_volumes_Å3": {"Rb": 25.5, "Pa": 14.7, "F": 15.5}}, "structure": {"cell": {"a": 7.912, "b": 10.804, "c": 6.902}, "sites": [["Rb", "4g", 0, 0.25, 0.4826], ["Pa", "4e", 0.25, 0.25, 0], ["F", "8m", 0, 0.1406, 0.0379], ["F", "16o", 0.2239, 0.1341, 0.7552]], "relaxed_in": "r²SCAN+rVV10", "starting_structure": "a calculated one from the Materials Project"}, "ground_state": {"method": "r²SCAN+rVV10", "program": "our DFT code", "energy_above_hull_meV_per_atom": 123, "magnetic_order": "none"}, "notes_on_the_results": {"notes": ["The basins leave out 10% of the cell, where the density is under 0.001 electrons per bohr³.", "The remaining notes are on the crystal's structure and ground state.", "The crystal lies 123 meV per atom above another structure of this formula, one from our own calculations in space group Cmme too but with its atoms arranged differently."]}, "run_times": {"this_property": ["Our DFT code, r²SCAN+rVV10 single point with Bader charges (16 atoms, 144 k-points): 21 s on 16 vCPUs (AMD EPYC)."]}}